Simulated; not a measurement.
{"formula": "U(P2S6)2", "space_group": "I4_1/a", "property": "magnetic ordering temperature, exchange couplings and magnons", "method": {"name": "r²SCAN+rVV10 fit to collinear orders' energies, with a classical Monte Carlo", "program": "The DFT code and UppASD 6.0.2", "known_error": "Our tests had too few crystals with such spins to give its error."}, "notes": ["These values belong to the calculated collinear order, which may well not be the real one, and another order would have others.", "The couplings are from the energies of collinear orders, with the relaxed crystal held. 7 runs were made, in cells of up to 68 atoms. The k-meshes have 18 to 27 points. The order's distortion, which is averaged out of the structure, is left out of these runs too. It lowers the calculated order, so the model can understate that order's stability and its ordering temperature.", "The Curie–Weiss temperature is much rougher than an ordering temperature, and can have the wrong sign where couplings compete.", "With the same couplings, quantum spins S would have mean-field and Curie–Weiss temperatures (S + 1)/S times as large as these classical ones.", "The remaining notes are on the crystal's structure and ground state.", "A partly filled 5f shell has several states in r²SCAN, and a calculation can end in one that is up to 0.1 eV per atom above the lowest, with another gap and another ranking of the magnetic orders.", "The ground state's moments on uranium are the spins alone, without the orbital moments that spin–orbit coupling brings. The real moments on uranium, and their order, may be quite different, or they may vanish.", "r²SCAN puts the filled 5f levels of uranium too high and the empty ones too low, so the real gap may be much wider than r²SCAN's.", "With spin–orbit coupling a gap in r²SCAN+rVV10 is usually too narrow, so it needn't be nearer the real one than the gap without.", "r²SCAN+rVV10 can choose the wrong magnetic order, or give one to a crystal that really has none."], "caution": "Some of these results are doubtful; see the notes after them.", "values": {"curie_temperature_K": null}, "structure": {"origin_choice": 2, "cell": {"a": 12.915, "c": 9.859}, "sites": [["U", "4a", 0, 0.25, 0.125], ["P", "16f", 0.0054, 0.0661, 0.3805], ["S", "16f", 0.0654, 0.4175, 0.5741], ["S", "16f", 0.082, 0.3687, 0.9029], ["S", "16f", 0.0955, 0.4305, 0.2272]], "relaxed_in": "r²SCAN+rVV10", "starting_structure": "a calculated one from the Materials Project"}, "ground_state": {"method": "r²SCAN+rVV10", "program": "dft", "energy_above_hull_meV_per_atom": 0, "magnetic_order": "ferromagnetic", "kind_of_order_is_decided_in_this_method": false}, "notes_on_the_results": {"notes": ["The fit is too poor for any of the figures below to be given as a value. Such a misfit comes from couplings of more than two spins, from orbitals that are filled differently in different orders, or from longer couplings than could be fitted.", "They are fitted to E = −Σ J e·e over pairs of unit vectors, so a positive J favours parallel spins. There is 1 coupling, out to 6.9 Å, which takes in those of longer bonds. The fit misses the energies by 75 meV per spin, where those energies span 200 meV per spin. The spins are U 2.0 μB, by the orders' net moments. Spin–orbit coupling is left out, and the functional describes the f moments of U badly, so what follows may be far from the truth.", "The chief couplings in meV, each with the first atom's number of such neighbours: U–U −12.0 (4 at 6.91 Å).", "All of one atom's couplings add up to: U −48.0 meV.", "Cooled in UppASD, the model ends in another collinear order, 48 meV per spin below this order. In that state the U–U pairs at 6.91 Å that are parallel in this order have a mean cosine of −1.00. The gain is under twice what the fit misses its own energies by, so it doesn't show which state is really lower.", "In a classical Monte Carlo (UppASD) the cooled state orders at 117 K, against 185 K in mean field. That state isn't the collinear order that was calculated. The Curie–Weiss temperature is −185 K.", "The remaining notes are on the crystal's structure and ground state.", "The magnetic order is undecided, since the lowest states are too close to rank with confidence.", "A distortion to a lower symmetry strains the crystal by up to 0.3% and shifts atoms by up to 0.02 Å, which is averaged out in the structure that is given."]}, "run_times": {"this_property": ["r²SCAN+rVV10 single point, 6 runs (spin-polarised): from 71 s (34 atoms, 3×3×3 k-mesh) to 16 min (68 atoms, 18 k-points) on 16 vCPUs (AMD EPYC), summing to 35 min.", "r²SCAN+rVV10 single point (68 atoms, 18 k-points, spin-polarised): 34 min on 32 vCPUs (AMD EPYC).", "r²SCAN+rVV10 single point, with its SCF unconverged (68 atoms, 18 k-points, spin-polarised): 20 min on 16 vCPUs (AMD EPYC).", "UppASD, classical Heisenberg Monte Carlo temperature scan with the model's ground state (2 spins and 4 couplings per cell, supercells of some thousands of spins): 25 s on 16 vCPUs (AMD EPYC).", "Together these used 33 vCPU-hours."]}}